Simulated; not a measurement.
{"formula": "CsK2Au3As2", "space_group": "R-3m", "property": "relaxed structure and formation energy", "method": {"name": "r²SCAN+rVV10", "program": "dft"}, "notes": ["A learned potential took the relaxation's first steps, and DFT finished it. No distortion of lower symmetry was looked for, except any that an order of spins or orbitals brings, so the crystal may be unstable against one.", "The values with spin–orbit coupling rest on a further run, with no atom moved. All the others leave it out.", "The hull is built from a list of measured and predicted phases of these elements, in the same method. Most of those were relaxed by a learned potential and then loosely by DFT, which in a few left the potential's cell as it was.", "In our tests the cohesive energies of 22 transition metals missed by 0.4 eV per atom on average, and a compound carries its elements' errors in proportion.", "The formation energy is relative to bcc Cs, bcc K, fcc Au and grey As.", "Our list of phases has no other structure of this formula, so none was compared.", "The gap in r²SCAN+rVV10 is typically 20 to 30% too narrow, by our tests.", "With spin–orbit coupling a gap in r²SCAN+rVV10 is usually too narrow, so it needn't be nearer the real one than the gap without."], "values": {"formation_energy_eV_per_atom": -0.578, "energy_above_hull_meV_per_atom": 0, "cohesive_energy_eV_per_atom": 3.1, "band_gap_eV": 1.15, "gap_is_direct": true, "least_direct_gap_eV": 1.15, "density_g_per_cm3": 7.04, "volume_Å3_per_atom": 28.05, "magnetic_order": "none", "formation_energy_with_spin_orbit_eV_per_atom": -0.57, "band_gap_with_spin_orbit_eV": 0.88, "least_direct_gap_with_spin_orbit_eV": 0.88, "dimensions_of_bonding": 3, "is_polar": false, "nearest_neighbours_Å": {"Au–As": 2.51, "K–As": 3.35, "Cs–Au": 3.86}, "neighbours": {"Cs": "6 Au at 3.86 Å, 6 As at 3.92 Å and 6 K at 3.93 Å", "K": "4 As (1 at 3.35 and 3 at 3.55 Å), 1 K at 3.48 Å, 6 Au at 3.53 Å and 3 Cs at 3.93 Å", "Au": "2 As at 2.51 Å (180° apart), 4 Au at 3.07 Å, 4 K at 3.53 Å and 2 Cs at 3.86 Å", "As": "3 Au at 2.51 Å, 4 K (1 at 3.35 and 3 at 3.55 Å) and 3 Cs at 3.92 Å"}, "lowest_mixture_of_other_formulas": [{"formula": "K3Au3As2", "space_group": "R-3m", "share_of_atoms": 0.667, "formation_energy_eV_per_atom": -0.541, "structure_is_by_analogy": true}, {"formula": "Cs3Au3As2", "space_group": "R-3m", "share_of_atoms": 0.333, "formation_energy_eV_per_atom": -0.592, "structure_is_from": "OQMD"}], "energy_above_that_mixture_meV_per_atom": -20}, "structure": {"cell": {"a": 6.143, "c": 20.599}, "sites": [["Cs", "3a", 0, 0, 0], ["K", "6c", 0, 0, 0.4154], ["Au", "9d", 0.5, 0, 0.5], ["As", "6c", 0, 0, 0.2528]], "relaxed_in": "r²SCAN+rVV10", "before_relaxation": {"source": "a calculated one, made by putting other elements into a structure from the Materials Project or the Crystallography Open Database and relaxing it with the learned potential PET-OMat", "space_group": "R-3m", "cell": {"a": 6.374, "c": 20.821}, "sites": [["Cs", "3a", 0, 0, 0], ["K", "6c", 0, 0, 0.4145], ["Au", "9d", 0.5, 0, 0.5], ["As", "6c", 0, 0, 0.2498]]}}, "notes_on_the_results": {"notes": ["The relaxed crystal is itself among the listed phases, one built by analogy with a form of CsK₂Au₃P₂.", "No moments survive from a start with parallel spins.", "The band gap is direct, at the zone-boundary point k = (0, 0, 1.5). Here k is in the reciprocal axes of the conventional cell."], "on_the_method": {"known_error": "On compounds with a large volume per atom in our tests, it missed measured formation enthalpies by 0.06 eV per atom and volumes by 1.7% on average. Its competing phases and elements may have used any of our builds. Put on one zero, their energies agreed within 0.13 meV per atom in nine of ten, but about one magnetic run in fifty ended in another state."}}, "run_times": {"relaxation_and_ground_state": ["The learned potential PET-MAD, first guess at the structure, which DFT may not use (8 atoms): 16 s on 4 vCPUs (AMD EPYC).", "r²SCAN+rVV10 single point, 3 runs (8 atoms): from 7 s (25 k-points) to 13 s (196 k-points) on 4 vCPUs (Intel Xeon), summing to 31 s.", "r²SCAN+rVV10 relaxation (8 atoms, 50 k-points, 6 steps): 14 s on 4 vCPUs (Intel Xeon).", "r²SCAN+rVV10 single point with band energies, 2 runs (8 atoms, 50 k-points): 6 s (bands at 11 k-points) and 20 s (bands at 48 k-points) on 4 vCPUs (AMD EPYC).", "r²SCAN+rVV10+SOC single point with band energies (8 atoms, 25 k-points, bands at 7 k-points): 11 s on 4 vCPUs (AMD EPYC).", "r²SCAN+rVV10+SOC single point with band energies (8 atoms, 25 k-points, with a search for the band edges over many further k-points): 6 s on 16 vCPUs (AMD EPYC).", "Together these used 8.1 vCPU-minutes."]}}